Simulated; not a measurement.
{"formula": "K4U3O10", "space_group": "Cmmm", "property": "refractive index and optical absorption", "method": {"name": "r²SCAN+U by independent particles, moved to HSE06's gap, without excitons, local fields, phonons or spin–orbit coupling", "program": "dft", "known_error": "We have no test on magnets, and in our tests on 54 other crystals with direct gaps over 1.2 eV, it missed the refractive index measured below the gap by 3% on average."}, "notes": ["Spin–orbit coupling, which is left out, splits a partly filled f shell, and may change the gap and this spectrum markedly.", "The onsets share the error of HSE06's gap. We have no test on such magnets, and in our tests on four magnetic dioxides of actinides HSE06 missed the measured gap by 0.3 eV on average.", "Coordinates of k are in the reciprocal axes of the conventional cell.", "The remaining notes are on the crystal's structure and ground state.", "The ground state's moments on uranium are the spins alone, without the orbital moments that spin–orbit coupling brings. The real moments on uranium, and their order, may be quite different, or they may vanish.", "In our tests on UO₂, CeO₂ and CeF₃, the gap in r²SCAN+U was about 1 to 3 eV too narrow (against the measured gaps in Chen and Kaltsoyannis, J. Phys. Chem. C 126, 11426, 2022; Lukens et al., Chemical Science, 2023; and Itoh et al., Journal of Luminescence, 2009).", "With spin–orbit coupling a gap in r²SCAN+U is usually too narrow, so it needn't be nearer the real one than the gap without.", "r²SCAN+U can choose the wrong magnetic order, or give one to a crystal that really has none.", "With a U, an order of the f orbitals can distort a crystal far more than it really does."], "caution": "Some of these results are doubtful; see the notes after them.", "structure": {"cell": {"a": 6.103, "b": 30.528, "c": 6.103}, "sites": [["K", "4i", 0, 0.2922, 0], ["K", "4i", 0, 0.4292, 0], ["K", "4j", 0, 0.0708, 0.5], ["K", "4j", 0, 0.2079, 0.5], ["U", "2a", 0, 0, 0], ["U", "2c", 0.5, 0, 0.5], ["U", "4i", 0, 0.1404, 0], ["U", "4j", 0, 0.359, 0.5], ["O", "4i", 0, 0.0715, 0], ["O", "4i", 0, 0.2043, 0], ["O", "4j", 0, 0.2947, 0.5], ["O", "4j", 0, 0.4303, 0.5], ["O", "8o", 0.2481, 0, 0.2481], ["O", "16r", 0.2451, 0.139, 0.2448]], "relaxed_in": "r²SCAN+U (U = 1 eV on uranium)", "starting_structure": "a calculated one from the Alexandria database"}, "values": {"refractive_index_at_long_wavelengths": 1.94, "electronic_permittivity": 3.77, "refractive_index_at_589_nm": 1.99, "refractive_index_at_589_nm_by_polarisation": {"along a": 1.98, "along b": 2.0, "along c": 1.98}, "birefringence_at_long_wavelengths": 0.022, "birefringence_at_589_nm": 0.018, "abbe_number": 26, "onset_of_direct_absorption_at_1_per_μm_eV": 4.47, "onset_above_band_gap_eV": 1.73, "onset_of_direct_absorption_at_10_per_μm_eV": 4.74, "direct_absorption_at_589_nm_per_μm": 0, "efficiency_of_an_ideal_solar_cell_0.5_μm_thick_by_direct_absorption_percent": 0.2}, "ground_state": {"method": "r²SCAN+U", "program": "dft", "energy_above_hull_meV_per_atom": 20, "magnetic_order": "ferrimagnetic"}, "notes_on_the_results": {"notes": ["Every transition is moved up by 1.40 eV, which makes the least direct gap 2.77 eV, as in HSE06. The band gap in HSE06 is 2.75 eV, and without a phonon or the flip of a spin nothing is absorbed between the two.", "The transition across r²SCAN+U's least direct gap, at the zone-boundary point k = (0, 0, 0.5), is forbidden or nearly so: its Kane energy 2|p|²/m is under 0.01 eV. The first transition at that point whose mean Kane energy is 1 eV or more lies 2.65 eV higher.", "Direct absorption that is under 1 per μm, but can still matter in a thick piece, begins at the least direct gap of 2.77 eV.", "Some polarisation reaches 1 per μm at 4.44 eV, and at 4.59 eV all of them do, a spread of 0.15 eV. By axis, it is first reached at 4.44 eV along a, 4.59 eV along b and 4.44 eV along c.", "Up to 10 eV, the mean ε₂, smoothed by 0.1 eV, has peaks of 3.0 at 5.3 eV, 4.7 at 7.2 eV and 4.0 at 8.4 eV.", "Sunlight (AM1.5G) offers 3.6 mA/cm² above the band gap of 2.75 eV, of which a film 500 nm thick on a mirror, with no reflection at its front, absorbs 0.1. With only the radiative loss of a perfect absorber with that gap, a film's efficiency would be 0.2%. That is as uncertain as the absorption near the edge.", "The shift exceeds the gap that it corrects, so the strength of the absorption near the edge is uncertain. Where that absorption is strong, the index is uncertain too, even at long wavelengths. In a magnet one shift for all transitions is crude, and those within an ion's own shell, which colour many such crystals, are missing. With uranium, spin–orbit coupling could lower the edge by anything from almost nothing to about 1.2 eV, and no value from this spectrum is corrected for that. If p, d or f levels of uranium form a band edge, spin–orbit coupling mixes them, which can brighten a weak or forbidden transition, though not one that parity forbids, and can shrink the spread between polarisations. r²SCAN+U misplaces the f levels of uranium, so the transitions from or to them are unreliable.", "The remaining notes are on the crystal's structure and ground state.", "The crystal's structure is within 0.1 Å of space group I4/mmm.", "The crystal's relaxation began in space group I4/mmm with 17 atoms in the primitive cell, and didn't keep that symmetry.", "Against the structure on which the magnetic orders were first compared, the lowest one's relaxation shifts atoms by up to 0.04 Å.", "The ground state's band edges weren't searched for again with spin–orbit coupling, so its gap with that may be too wide."]}, "run_times": {"this_property": ["HSE06 single point with band energies, 2 runs (34 atoms, 20 k-points, bands at 5 k-points, spin-polarised): 8.3 to 9.1 min each on 32 vCPUs (Intel Xeon).", "PBEsol+U single point, 2 runs (34 atoms, 9 k-points, spin-polarised): 46 to 48 s each on 4 vCPUs (AMD EPYC).", "PBEsol+U search for the lowest filling of the orbitals (34 atoms, 9 k-points, spin-polarised, light settings): 5.2 min on 4 vCPUs (Intel Xeon).", "r²SCAN+U single point with independent-particle optics, 2 runs (34 atoms, 72 k-points, spin-polarised): 2.6 min (1 k-point for the optics, 118 empty bands) and 94 min (187 empty bands, k·p interpolation between the k-points) on 16 vCPUs (Intel Xeon).", "Together these used 36 vCPU-hours."]}}